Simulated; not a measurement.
{"formula": "TiOSCl6", "space_group": "P-1", "property": "electric field gradients and quadrupole couplings", "method": {"name": "r²SCAN+U+rVV10 (U = 1.4 eV on Ti)", "program": "dft", "known_error": "In our tests on 74 crystals, none a known magnet or with a U, 83 quadrupole couplings lay typically 10% from the measured ones, but small ones can be far off, and in four salts with nearly degenerate d orbitals Fe's Mössbauer splittings were mostly 1.6 to 3 times too large."}, "notes": ["The gradients are for atoms at rest. Vzz is the tensor's principal value of largest size. A coupling is the size of eQVzz/h, for the isotope's tabulated quadrupole moment Q (Stone, IAEA, INDC(NDS)-0833, 2021). A site's number counts its element's sites in the structure's order.", "The remaining notes are on the crystal's structure and ground state.", "In our tests on five chlorides and bromides, the gap in r²SCAN with a U was up to 1.5 eV too narrow."], "values": {"sites": {"Ti": {"Vzz_1e21_V_per_m2": 1.85, "asymmetry": 0.62, "isotope": "49Ti", "quadrupole_coupling_size_MHz": 11.1, "highest_NQR_line_MHz": 2.27}, "O": {"Vzz_1e21_V_per_m2": 12.2, "asymmetry": 0.13, "isotope": "17O", "quadrupole_coupling_size_MHz": 7.57, "highest_NQR_line_MHz": 2.26}, "S": {"Vzz_1e21_V_per_m2": -18.4, "asymmetry": 0.06, "isotope": "33S", "quadrupole_coupling_size_MHz": 30.9, "highest_NQR_line_MHz": 15.4}, "Cl1": {"Vzz_1e21_V_per_m2": 7.67, "asymmetry": 0.23, "Vzz_axis": "towards a neighbouring Ti", "isotope": "35Cl", "quadrupole_coupling_size_MHz": 15.2, "highest_NQR_line_MHz": 7.64}, "Cl2": {"Vzz_1e21_V_per_m2": 34.5, "asymmetry": 0.03, "Vzz_axis": "towards a neighbouring S", "isotope": "35Cl", "quadrupole_coupling_size_MHz": 68.1, "highest_NQR_line_MHz": 34.1}, "Cl3": {"Vzz_1e21_V_per_m2": 7.6, "asymmetry": 0.11, "Vzz_axis": "towards a neighbouring Ti", "isotope": "35Cl", "quadrupole_coupling_size_MHz": 15.0, "highest_NQR_line_MHz": 7.52}, "Cl4": {"Vzz_1e21_V_per_m2": -9.48, "asymmetry": 0.48, "Vzz_axis": "at 88° to its shortest bond (to Ti)", "isotope": "35Cl", "quadrupole_coupling_size_MHz": 18.7, "highest_NQR_line_MHz": 9.71}, "Cl5": {"Vzz_1e21_V_per_m2": 7.91, "asymmetry": 0.13, "Vzz_axis": "towards a neighbouring Ti", "isotope": "35Cl", "quadrupole_coupling_size_MHz": 15.6, "highest_NQR_line_MHz": 7.84}, "Cl6": {"Vzz_1e21_V_per_m2": 34.3, "asymmetry": 0.06, "Vzz_axis": "towards a neighbouring S", "isotope": "35Cl", "quadrupole_coupling_size_MHz": 67.7, "highest_NQR_line_MHz": 33.9}}}, "structure": {"cell": {"a": 6.138, "b": 7.607, "c": 10.724, "alpha": 107.25, "beta": 91.94, "gamma": 112.27}, "sites": [["Ti", "2i", 0.0733, 0.2366, 0.1461], ["O", "2i", 0.3047, 0.1033, 0.2109], ["S", "2i", 0.3616, 0.0125, 0.3033], ["Cl", "2i", 0.0409, 0.7266, 0.6551], ["Cl", "2i", 0.0457, 0.8117, 0.329], ["Cl", "2i", 0.1794, 0.6757, 0.9426], ["Cl", "2i", 0.2084, 0.119, 0.9352], ["Cl", "2i", 0.4039, 0.5217, 0.198], ["Cl", "2i", 0.4536, 0.2275, 0.4902]], "relaxed_in": "r²SCAN+U+rVV10 (U = 1.4 eV on Ti)", "starting_structure": "a measured one from the Crystallography Open Database"}, "ground_state": {"method": "r²SCAN+U+rVV10", "program": "dft", "energy_above_hull_meV_per_atom": 0, "magnetic_order": "none"}, "notes_on_the_results": {"notes": ["By Löwdin's projections, Cl2's p orbital along the axis of Vzz holds 1.30 electrons, and the two across it 1.92 each on average; Cl4's p orbital along the axis of Vzz holds 1.90 electrons, and the two across it 1.76 each on average; Cl6's p orbital along the axis of Vzz holds 1.31 electrons, and the two across it 1.93 each on average. These counts move charge from anions to cations, so they compare only between sites with like neighbours, and to about 0.03 electron. In our tests such counts followed large changes of a gradient, but not always those of about 10%."]}, "run_times": {"this_property": ["r²SCAN+U+rVV10 single point with electric field gradients (18 atoms, 90 k-points): 22 s on 16 vCPUs (Intel Xeon).", "r²SCAN+U+rVV10 single point (18 atoms, 90 k-points): 30 s on 16 vCPUs (Intel Xeon).", "Together these used 14 vCPU-minutes."]}}